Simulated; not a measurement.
{"formula": "HfPdAg", "space_group": "P4/nmm", "property": "orbital make-up of the electronic states", "method": {"name": "r²SCAN, with Löwdin's projections of the states", "program": "our DFT code", "known_error": "In our tests on 61 crystals, our DFT code and VASP agreed within 0.05 eV on a centre and 1 point on a share nine times in ten, but another choice of orbitals often changes a share by 10 to 60% of itself, and typically moves a centre by 0.1 eV, or by 0.3 for an early metal's d and 0.7 for a metal's p."}, "notes": ["Our DFT code projects the states on free atoms' orbitals, made orthogonal by Löwdin's method, and our own script averages over energy, so counts and shares are approximate.", "A shell's centre is the mean energy of the middle 80% of its filled states, over all its element's atoms, and its marks are the means around their 10% and 90% points. Its count includes its share of the bonds, so a formally empty shell has one too.", "Energies are from the Fermi level, and states are counted down to −12 eV, or −17 for Hf 5d. A shell may have gaps between its marks, so its centre is a mean and needn't be a level. Weight in a distant band can pull a mark far out, and the centre too.", "Densities of states are of both spins, and are converged to about 5%, except beside narrow peaks and in dips. Those at the Fermi level are averaged over about 0.1 eV, so beside a steep edge they take in its tail.", "The rest of the states lies in shells that aren't named, such as most elements' outer s, or in no orbital, as between the atoms. Most metals' empty p shells aren't projected on, so their neighbours' counts and shares take in part of that weight.", "These states are calculated without spin–orbit coupling, which would split Hf 5d."], "values": {"filled_shells": {"Hf 5d": {"electrons_per_atom": 2.9, "centre_eV": -2.74, "lower_mark_eV": -5.8, "upper_mark_eV": -0.5}, "Pd 4d": {"electrons_per_atom": 9.2, "centre_eV": -3.71, "lower_mark_eV": -5.1, "upper_mark_eV": -2.3}, "Ag 4d": {"electrons_per_atom": 9.7, "centre_eV": -5.53, "lower_mark_eV": -6.5, "upper_mark_eV": -4.2}}, "states_at_the_fermi_level_per_eV_per_atom": 0.3, "mean_states_per_eV_per_atom_in_ranges_from_the_fermi_level": {"−1.5 to 0 eV": 0.43, "−0.3 to 0 eV": 0.32, "0 to 0.3 eV": 0.32, "0 to 1.5 eV": 0.51}, "shares_at_the_fermi_level_percent": {"Hf 5d": 54, "Pd 4d": 10, "Ag 4d": 3, "the rest": 34}, "states_at_the_fermi_level_per_eV_per_atom_of_its_element": {"Hf 5d": 0.49, "Pd 4d": 0.086, "Ag 4d": 0.023}}, "structure": {"origin_choice": 2, "cell": {"a": 3.486, "c": 8.716}, "sites": [["Hf", "2c", 0.25, 0.25, 0.2324], ["Pd", "2c", 0.25, 0.25, 0.9092], ["Ag", "2c", 0.25, 0.25, 0.5806]], "relaxed_in": "r²SCAN", "starting_structure": "a calculated one from the Open Quantum Materials Database"}, "ground_state": {"method": "r²SCAN", "program": "our DFT code", "energy_above_hull_meV_per_atom": 0, "magnetic_order": "none"}, "notes_on_the_results": {"notes": ["Within 1.5 eV of the Fermi level the density of states, per eV and atom and averaged over about 0.1 eV, is highest (0.88) at the upper end of that range. Within 1.5 eV of the Fermi level it is lowest (0.27) at +0.60 eV."]}, "run_times": {"this_property": ["Our DFT code, r²SCAN single point with density of states (6 atoms, 400 k-points, 2,888-point k-mesh for the density of states): 39 s on 4 vCPUs (AMD EPYC)."]}}